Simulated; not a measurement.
{"formula": "Fe2NiCuN", "space_group": "P4/mmm", "property": "magnetic ground state among collinear orders", "method": {"name": "r²SCAN", "program": "dft", "known_error": "On metals of V to Ni other than oxides and halides in our tests, it told rightly whether a magnet has a net moment or is an antiferromagnet in 82 of 96, made strong magnets' net moments 14% too large on average, and gave moments to 13 of 22 that have no magnetic order. Its competing phases and elements may have used any of our builds. Put on one zero, their energies agreed within 0.13 meV per atom in nine of ten, but about one magnetic run in fifty ended in another state."}, "notes": ["The moments are spins alone, and a site's is that within a sphere whose radius is about 0.4 of its atom's shortest bond.", "Moments that are too large can reverse the polarisation's sign, as they do in iron.", "In our tests r²SCAN made most magnetic metals' net moments too large, a few by over half. A weak moment can be several times too large, and even a large one may not be real."], "caution": "Some of these results are doubtful; see the notes after them.", "values": {"magnetic_order": "ferromagnetic", "kind_of_order_is_decided_in_this_method": false, "net_moment_μB_per_formula_unit": 5.84, "magnetisation_T": 1.27, "site_moments_μB": {"Fe": 2.57, "Ni": 0.34, "Cu": 0.06, "N": 0.05}, "spin_polarisation_at_fermi_level_percent": -63, "list_of_orders": [{"order": "parallel spins", "energy_meV_per_magnetic_atom": 0}, {"order": "spins opposed in half of the Fe–Fe pairs at 2.66 Å, half of the other Fe–Fe pairs at 3.76 Å and all of the bridged Fe–Fe pairs at 3.77 Å", "energy_meV_per_magnetic_atom": 14.5}, {"order": "spins opposed in 1/4 of the Fe–Fe pairs at 2.66 Å, 1/4 of the other Fe–Fe pairs at 3.76 Å and half of the bridged Fe–Fe pairs at 3.77 Å", "energy_meV_per_magnetic_atom": 27}]}, "structure": {"cell": {"a": 3.778, "c": 3.75}, "sites": [["Fe", "2e", 0, 0.5, 0.5], ["Ni", "1a", 0, 0, 0], ["Cu", "1c", 0.5, 0.5, 0], ["N", "1b", 0, 0, 0.5]], "relaxed_in": "r²SCAN", "starting_structure": "a calculated one from the Alexandria database"}, "ground_state": {"method": "r²SCAN", "program": "dft", "energy_above_hull_meV_per_atom": 76}, "notes_on_the_results": {"notes": ["By their coarse meshes of k-points, the list's energies can be several meV off.", "The polarisation is averaged over about 0.1 eV, and is negative since it favours the minority spin.", "The magnetic order is undecided, since the lowest states are too close to rank with confidence. One of them has opposed spins and no net moment, and the values are for another. The pairs that N bridges at over 140° are Ni–N–Ni at 3.75 Å (180°); and Fe–N–Fe at 3.78 Å (180°).", "This is the lowest state found from 12 collinear starts. The list's distances and energies, per Fe, are from rougher runs with fewer k-points, on the structure to which parallel spins first relaxed. With the two compared states relaxed and with the full k-points, the best other state lies 1.0 meV per Fe higher. The list leaves out further states, from +29 up.", "Parallel spins gain 6.2 meV per Fe by a distortion that changes the crystal's symmetry, to which an opposed order led, and the comparison allows for that.", "A distortion to a lower symmetry strains the crystal by up to 2.8%, which is averaged out in the structure that is given."]}}